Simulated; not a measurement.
{"fragment": "O2", "formula": "O2", "covered_by": "O*, 10 in the cell, or 9.1 a nm²", "face": "Ir(211)", "about": "Part of a network of reactions for the thermal atomic layer deposition of Ir on itself. The slab was cut from the crystal at rev-vdW-DF2's lattice (a = 3.859 Å), and is 8.5 Å thick, with its lowest 50% of atoms held. It has (111) terraces three atoms wide, between (100) steps. In rev-vdW-DF2's tests of this slab with Cl, CO and an adatom, a finer k-mesh than the energies' moved an energy of adsorption by up to 0.008 eV (0.4%), a wider cell (where the site was the same) by 0.009 eV (0.5%), and more held layers by 0.02 eV (1.2%), where the percentages are of those energies' mean size.", "method": "Plane-wave PAW DFT in our DFT code. rev-vdW-DF2 made the structures and vibrations, from starts that learned potentials proposed, and r²SCAN+rVV10, optB88-vdW and RPBE are single points on those structures. optB88-vdW is close kin to rev-vdW-DF2, so their agreement shows little. RPBE has no dispersion, so it binds large fragments too weakly, to the slab and to each other. A star marks what is adsorbed. Energies are electronic, with no zero-point energy unless they say so. PET-MAD ran with D3 dispersion. The slab is Ir72, with its lowest 36 atoms held, in a cell of 1.09 nm² by 25 Å, with a dipole correction. Its k-mesh is 2×2 shifted for structures and 3×3 shifted for energies, which are extrapolated from a Gaussian smearing of 0.2 eV. Each energy had a search for lower electronic states. rev-vdW-DF2's also tested for a magnet, and the other methods have spin only where it found one. In a bond or a structure the slab's atoms are marked (s) and the layer's (l), and z is from the slab's highest atom under the layer alone. Atoms count as bonded within 1.22 times the sum of their covalent radii plus 0.1 Å, and hollows of different stacking aren't told apart. Wavenumbers are with the slab held still, so by the reduced mass the stretch of a bond to one of its atoms is too low, by up to about half where that atom is much the lighter. The layer is held still too, so the stretch of a heavy atom's bond to one of its light atoms can be several times too low. The layer's copies are spectators, and whatever the equation names is added to them. Every structure has that same count, which stay whole on the slab but are arranged anew, and its energy is taken against the layer alone, as its own search arranged it, which needn't be the lowest way. What is added can squeeze the spectators into the rest of a small cell, which can cost more than on a wide face at this coverage. Only a metal atom that is added, bare or in a complex, may bond to spectators, and not if one of its ligands is their like. Any other bond to one counts as another species, and so as another step. Whether such a layer would form, or last at a process's temperature, isn't tested here.", "the_layer_alone_in_rev-vdW-DF2": {"copies_by_their_bonds": {"O to 2 Ir": 6, "O to 3 Ir": 4}}, "known_errors": ["Against 9 binding energies of H, O and small molecules on Ru, Rh and Ir, derived from measurements, the mean absolute error was 0.33 eV (29% of the mean size) in rev-vdW-DF2, 0.49 (43%) in r²SCAN+rVV10, 0.33 (29%) in optB88-vdW and 0.29 (25%) in RPBE. In rev-vdW-DF2, all of them were too strong. RPBE's error is mostly that of NH₃ and two alkanes, which it binds too weakly or not at all. In rev-vdW-DF2, 7 differences between them of over 0.2 eV (0.61 on average) were 25% off, and 100% had the right sign. So rev-vdW-DF2 missed our pass mark (0.2 eV and 25%, with differences under 50% off and 85% right in sign). Trends between faces are barely tested. No measured case had a halogen, a precursor or a large ligand, or was on Mo or a compound.", "That check is of clean faces. Among spectators only two values were checked, water's binding among O on Ru and CO's barrier to burning among O on Rh (with 0.44 of a layer, against the measured 0.5), and the mean absolute error was 0.18 eV (20% of the mean size) in rev-vdW-DF2, 0.33 (37%) in r²SCAN+rVV10, 0.18 (21%) in optB88-vdW and 0.27 (30%) in RPBE. These are too few for a pass.", "A lower arrangement may exist. A fragment that is no step's reactant has seldom had such a start.", "Of 161 random states and tops on covered faces, a search twice as long from another seed found one lower by over 0.1 eV for 29 (18%), by 1.12 eV at most, and only a higher one for 25. It found one for 1 of the 2 that had none.", "In 14 random cases with no spin in the narrower cells, VASP's r²SCAN+rVV10 gave the saddles' heights over their two ends within 0.008 eV of this program's on average (1.0% of their mean size), and 0.04 eV at worst."], "search": "The learned potential PET-MAD relaxed 56 starts, and then 32 changes to the lowest. The starts brought the free molecule down onto the layer or into a hole in it, or took its poses from the clean face, so a lower form may lie behind a barrier. Another learned potential relaxed the lowest again. DFT relaxed 7 of the proposed structures.", "reaction": "O2(g) → O2*", "its_energy_eV": {"covered": {"rev-vdW-DF2": -1.08, "r²SCAN+rVV10": -1.21, "optB88-vdW": -1.08, "RPBE": -0.06, "range": "1.15 eV, 134% of their mean size (0.13 eV without RPBE)", "signs": "agree"}, "clean": {"rev-vdW-DF2": -2.56, "r²SCAN+rVV10": -2.52, "optB88-vdW": -2.58, "RPBE": -1.97}}, "rise_from_the_clean_face_eV": {"rev-vdW-DF2": 1.49, "r²SCAN+rVV10": 1.32, "optB88-vdW": 1.5, "RPBE": 1.92, "range": "0.60 eV, 39% of their mean size (0.18 eV without RPBE)", "signs": "agree"}, "in_rev-vdW-DF2": {"bonded": "O to 1 Ir (×2)", "bonded_on_the_clean_face": "O to 1 Ir (×2)", "bonds_to_the_slab_Å": {"O1–Ir(s)": [1.99], "O2–Ir(s)": [1.99]}, "own_bonds_Å": {"O1–O2": 1.4}, "bader_charge_e": -0.61, "bader_charges_e": {"O1": -0.3, "O2": -0.31}, "work_function_eV": {"the_layer_alone": 6.91, "with_it": 6.98}, "wavenumbers_cm-1": "161 236 250 440 571 747", "to_the_nearest_spectators_Å": ["O1–O(l) 3.14", "O1–O(l) 3.16", "O2–O(l) 3.21"], "structure_Å": "O1 0.00 0.00 0.97; O2 1.11 -0.85 0.97; Ir(s) -0.13 0.86 -0.82; Ir(s) 1.96 -0.77 -0.82; O(l) 1.39 2.80 1.34; O(l) -2.42 -2.02 1.22; O(l) 3.57 1.17 1.36"}, "doubts": ["Some of these results are doubtful; see the notes after them."], "notes_on_the_results": {"doubts": ["On PET-MAD 7 of 40 starts of O2* on the clean face broke up, so it may split as it lands. Its state is only the lowest that stayed whole."]}, "run_times": ["a search for a fragment's layers with the learned potential PET-MAD (94 atoms): 4,144 s on 16 vCPUs (AMD EPYC).", "anneals by molecular dynamics, and relaxations with a learned potential, and not DFT (82 atoms): 104 s on one shared H100.", "relaxations with a learned potential, and not DFT, 2 runs (82 to 84 atoms): 1 s each on one shared H100.", "rev-vdW-DF2 relaxation of a slab in our DFT code, 12 runs (82 to 84 atoms): 72 to 546 s each on 16 vCPUs (AMD EPYC, Intel Xeon).", "rev-vdW-DF2 single point on a slab in our DFT code, with a search for lower electronic states, 3 runs (82 to 84 atoms): 83 to 603 s each on 16 vCPUs (AMD EPYC, Intel Xeon).", "a search for a fragment's poses with the learned potential PET-MAD (74 atoms): 210 s on 16 vCPUs (AMD EPYC).", "a search for a fragment's poses among spectators with the learned potential PET-MAD (84 atoms): 385 s on 16 vCPUs (Intel Xeon).", "r²SCAN+rVV10 single point on a slab in our DFT code, with a search for lower electronic states, 2 runs (82 to 84 atoms): 148 to 238 s each on 16 vCPUs (AMD EPYC).", "optB88-vdW single point on a slab in our DFT code, with a search for lower electronic states, 2 runs (82 to 84 atoms): 51 to 52 s each on 16 vCPUs (AMD EPYC).", "RPBE single point on a slab in our DFT code, with a search for lower electronic states, 2 runs (82 to 84 atoms): 38 to 103 s each on 16 vCPUs (AMD EPYC, Intel Xeon).", "rev-vdW-DF2 force constants of an adsorbate by finite differences in our DFT code (84 atoms): 599 s on 16 vCPUs (Intel Xeon)."]}